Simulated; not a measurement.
{"formula": "Nb3Ge", "space_group": "Pm-3n", "property": "relaxed structure and ground state", "method": {"name": "BEEF-vdW", "program": "VASP 6.6.1", "in_general": "The crystal is relaxed with density functional theory in VASP, a plane-wave PAW code, using BEEF-vdW, a nonlocal van der Waals functional that was trained on molecules, solids and surfaces, with spin. DFT starts from a learned potential's guess (PET-MAD or PET-OMat) where that lies near the starting structure, and from the starting structure too where the guess goes far. A few collinear magnetic orders are tried wherever a moment survives, and the relaxation keeps the starting symmetry unless such an order lowers it. All this is at 0 K, for perfectly ordered crystals, without zero-point energy, spin–orbit coupling or a Hubbard U. VASP gives the energies, forces and stresses, and our own optimiser moves the atoms and the cell, with the stress corrected for the finite cutoff."}, "structure": {"cell": {"a": 5.167}, "sites": [["Nb", "6c", 0.25, 0, 0.5], ["Ge", "2a", 0, 0, 0]], "relaxed_in": "BEEF-vdW", "starting_structure": "a calculated one from the Materials Project", "before_relaxation": {"space_group": "Pm-3n", "cell": {"a": 5.172}, "sites": [["Nb", "6c", 0.25, 0, 0.5], ["Ge", "2a", 0, 0, 0]]}}, "values": {"volume_Å3_per_atom": 17.24, "density_g_per_cm3": 8.46, "formation_energy_eV_per_atom": -0.268, "band_gap_eV": 0.0, "magnetic_order": "none"}, "notes_on_the_results": {"notes": ["Relaxed Nb₃Ge: space group Pm-3n, 8 atoms in the primitive cell, 17.24 Å³ per atom, 8.46 g/cm³", "Neighbours: Nb has 10 Nb (2 at 2.58 and 8 at 3.16 Å) and 4 Ge at 2.89 Å. Ge has 12 Nb at 2.89 Å [icosahedron].", "Formation energy: −0.268 eV per atom, from bcc Nb (space group Im-3m) and Ge (space group Fd-3m).", "Magnetism: no moments. No lower state came from starting with parallel or opposed spins.", "Band gap (BEEF-vdW): none, so it is a metal. The density of states at the Fermi level, averaged over about 0.1 eV, is 1.80 per eV per atom."]}, "run_times": {"this_calculation": ["VASP, BEEF-vdW single point, 6 runs (8 atoms): from 42 s (256 k-points, light settings) to 1.9 min (256 k-points, spin-polarised, light settings) on 16 vCPUs, summing to 8.3 min.", "VASP, BEEF-vdW single point, 3 runs (16 atoms, 128 k-points, spin-polarised, light settings): 3.1 to 4.8 min each on 32 vCPUs, summing to 11 min.", "The learned potential PET-OMat, finite-difference Hessian to precondition DFT's relaxation (8 atoms): 10 s on 4 vCPUs (AMD EPYC).", "VASP, BEEF-vdW relaxation (8 atoms, 128 k-points, 4 steps): 3.2 min on 16 vCPUs (Intel Xeon).", "VASP, BEEF-vdW single point with band energies (8 atoms, 500 k-points, bands at 44 k-points): 58 s on 16 vCPUs (Intel Xeon).", "Together these used 9.3 vCPU-hours."]}}